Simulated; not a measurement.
{"formula": "C11H18O4", "space_group": "P2_1", "property": "Bader charges", "method": {"name": "r²SCAN+rVV10, with Bader's analysis of the density", "program": "our DFT code", "known_error": "In our tests on over 100 crystals, our DFT code's and VASP's mean charges of an element differed by 0.01 e in the median, and by about 0.3 e at most, in perchlorates, where our DFT code's match a calculation with all the electrons."}, "notes": ["Sites are numbered by element in the order of the structure's list, and are given only where an element's atoms differ by 0.05 e or more.", "A Bader charge is not an oxidation state: in a salt it's usually smaller, and in an alloy it also counts how the atoms share the space.", "Our own script averages the atoms' charges, and gives any maximum of the density on a bond between two like atoms of a non-metal or metalloid to those atoms.", "The remaining notes are on the crystal's structure and ground state.", "In a crystal of molecules, the gap in r²SCAN+rVV10 was typically 35 to 45% narrower than by G₀W₀ in our tests."], "caution": "The crystal's structure or ground state is in some doubt; see the notes after the results.", "values": {"mean_charges_e": {"C": 0.28, "H": 0.1, "O": -1.2}, "charges_of_unlike_sites_e": {"C1": -0.08, "C2": 0.55, "C3": 0.04, "C4": -0.07, "C5": 0.5, "C6": 0.03, "C7": 0.06, "C8": 1.63, "C9": 0.01, "C10": -0.01, "C11": 0.38, "H1": 0.02, "H2": 0.05, "H3": 0.01, "H4": 0.0, "H5": 0.07, "H6": 0.63, "H7": 0.62, "H8": 0.03, "H9": 0.01, "H10": 0.0, "H11": 0.0, "H12": 0.06, "H13": 0.04, "H14": 0.01, "H15": 0.09, "H16": 0.02, "H17": 0.02, "H18": 0.07, "O1": -1.19, "O2": -1.19, "O3": -1.26, "O4": -1.15}, "mean_basin_volumes_Å3": {"C": 8.1, "H": 6.1, "O": 15.8}}, "structure": {"cell": {"a": 6.287, "b": 9.233, "c": 9.171, "beta": 90.21}, "sites": [["C", "2a", 0.0373, 0, 0.3904], ["C", "2a", 0.047, 0.1122, 0.1413], ["C", "2a", 0.0846, 0.9761, 0.2324], ["C", "2a", 0.0746, 0.408, 0.5292], ["C", "2a", 0.0809, 0.0816, 0.979], ["C", "2a", 0.3136, 0.9183, 0.2064], ["C", "2a", 0.2985, 0.0145, 0.9482], ["C", "2a", 0.3371, 0.7869, 0.3019], ["C", "2a", 0.3437, 0.8833, 0.0449], ["C", "2a", 0.3203, 0.9772, 0.7874], ["C", "2a", 0.4532, 0.6994, 0.5295], ["H", "2a", 0.0248, 0.3931, 0.8092], ["H", "2a", 0.1009, 0.0984, 0.4388], ["H", "2a", 0.0722, 0.1851, 0.9204], ["H", "2a", 0.1202, 0.6445, 0.8439], ["H", "2a", 0.1081, 0.428, 0.4151], ["H", "2a", 0.1675, 0.5508, 0.143], ["H", "2a", 0.1402, 0.3137, 0.1443], ["H", "2a", 0.1389, 0.3097, 0.5769], ["H", "2a", 0.2095, 0.8914, 0.7564], ["H", "2a", 0.2376, 0.794, 0.0151], ["H", "2a", 0.2844, 0.0713, 0.719], ["H", "2a", 0.2951, 0.6897, 0.5767], ["H", "2a", 0.4283, 1.0001, 0.2421], ["H", "2a", 0.4154, 0.0983, 0.9765], ["H", "2a", 0.4309, 0.2328, 0.389], ["H", "2a", 0.4812, 0.941, 0.7621], ["H", "2a", 0.5064, 0.8461, 0.0249], ["H", "2a", 0.5034, 0.0963, 0.5196], ["O", "2a", 0.0905, 0.4919, 0.0718], ["O", "2a", 0.1859, 0.2231, 0.1901], ["O", "2a", 0.2525, 0.6703, 0.2784], ["O", "2a", 0.4506, 0.8132, 0.4213]], "relaxed_in": "r²SCAN+rVV10", "starting_structure": "a measured one from the Crystallography Open Database"}, "ground_state": {"method": "r²SCAN+rVV10", "program": "our DFT code", "energy_above_hull_meV_per_atom": 156, "magnetic_order": "none"}, "notes_on_the_results": {"notes": ["The remaining notes are on the crystal's structure and ground state.", "Its volume ends 11% smaller and its cell's a ends 8% shorter than in the measured structure from which it began. The calculation leaves out thermal and zero-point expansion."]}, "run_times": {"this_property": ["Our DFT code, r²SCAN+rVV10 single point with Bader charges (66 atoms, 72 k-points): 45 s on 16 vCPUs (AMD EPYC)."]}}